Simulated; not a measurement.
{"fragment": "Al(CH3CH(CH2)CH3)2Cl", "formula": "AlC8H18Cl", "abbreviations": {"CH3CH(CH2)CH3": "isobutyl, C4H9"}, "face": "IrAl(110)", "about": "Part of a network of reactions for the thermal atomic layer deposition of IrAl on itself. The slab was cut from the crystal at rev-vdW-DF2's lattice (a = 3.006 Å), and is 6.5 Å thick, with its lowest 50% of atoms held and Al and Ir outermost. In rev-vdW-DF2 it had the lowest surface energy, by only 1 to 3%, of 8 endings of 5 low-index faces that aren't polar, each in its smallest cell, at chemical potentials midway between those of the film's equilibria with its two neighbouring solids. In rev-vdW-DF2's tests of this slab with Cl, CO and an adatom, a finer k-mesh than the energies' moved an energy of adsorption by up to 0.04 eV (2.2%), a wider cell (where the site was the same) by 0.02 eV (1.0%), and more held layers by 0.08 eV (4.1%), where the percentages are of those energies' mean size.", "method": "Plane-wave PAW DFT. rev-vdW-DF2 made the structures and vibrations, from starts that learned potentials proposed, and r²SCAN+rVV10, optB88-vdW and RPBE are single points on those structures. optB88-vdW is close kin to rev-vdW-DF2, so their agreement shows little, and RPBE has no dispersion, so it binds large fragments too weakly. A star marks what is adsorbed. Each fragment is alone in its cell on a clean face, where a film that grows is crowded and rough. Energies are electronic, with no zero-point energy unless they say so. The slab is Al56Ir56, with its lowest 56 atoms held, in a cell of 1.79 nm² by 25 Å, with a dipole correction. Its k-mesh is 2×2 shifted for structures and 2×2 shifted for energies, which are extrapolated from a Gaussian smearing of 0.2 eV. Each energy had a search for lower electronic states. rev-vdW-DF2's also tested for a magnet, and the other methods have spin only where it found one. Free molecules and solids were relaxed in rev-vdW-DF2 too, in cells and meshes of their own, and each method has one cutoff for them and the slab. Atoms count as bonded within 1.22 times the sum of their covalent radii plus 0.1 Å, and hollows of different stacking aren't told apart. Wavenumbers are with the slab held still, so by the reduced mass the stretch of a bond to one of its atoms is too low, by up to about half where that atom is much the lighter.", "search": "The learned potential PET-MAD relaxed 112 starts, which were made by docking it at random sites. It then tried 96 changes to the lowest. Another learned potential relaxed 144 more starts. DFT relaxed 4 of the proposed structures.", "known_errors": ["Against 9 binding energies of H, O and small molecules on Ru, Rh and Ir, derived from measurements, the mean absolute error was 0.33 eV (29% of the mean size) in rev-vdW-DF2, 0.49 (43%) in r²SCAN+rVV10, 0.33 (29%) in optB88-vdW and 0.29 (25%) in RPBE. In rev-vdW-DF2, all of them were too strong. RPBE's error is mostly that of NH₃ and two alkanes, which it binds too weakly or not at all. In rev-vdW-DF2, 7 differences between them of over 0.2 eV (0.61 on average) were 25% off, and 100% had the right sign. So rev-vdW-DF2 missed our pass mark (0.2 eV and 25%, with differences under 50% off and 85% right in sign). Trends between faces are barely tested. No measured case had a halogen, a precursor or a large ligand, or was on Mo or a compound.", "In all 26 whole reactions that were checked against tabulated enthalpies (of metal halides, carbonyls and RuO₄), all four methods put the way from the gaseous precursor to the film too far uphill, by a mean 1.6 to 1.9 eV a molecule (47% to 57% of the mean size). Their spread doesn't show this error, and how it's shared among the steps is unknown.", "A random 75 early fragments were searched again, about three times as hard and from another seed. In rev-vdW-DF2 that found a state over 0.1 eV lower (3% of a mean formation energy) in 6 of them, by at most 0.8 eV. The larger ones among them had had about 50 to 65 starts on PET-MAD, where later ones have 112."], "first_starts_that_became_something_else_on_PET-MAD": {"Al(CH3CH(CH2)CH3)Cl* + CH3CH(CH2)CH3*": 4, "Al(CH3CH(CH2)CH3)2* + Cl*": 1}, "adsorption_energy_eV": {"reaction": "Al(CH3CH(CH2)CH3)2Cl(g) → Al(CH3CH(CH2)CH3)2Cl*", "rev-vdW-DF2": -2.25, "r²SCAN+rVV10": -2.62, "optB88-vdW": -2.26, "RPBE": -0.22, "range": "2.40 eV, 131% of their mean size (0.37 eV without RPBE)", "signs": "agree"}, "formation_energy_eV": {"reaction": "Al(solid) + 8 CH4(g) + HCl(g) → Al(CH3CH(CH2)CH3)2Cl* + 7.5 H2(g)", "rev-vdW-DF2": 1.76, "r²SCAN+rVV10": 2.0, "optB88-vdW": 1.51, "RPBE": 5.03, "range": "3.52 eV, 137% of their mean size (0.49 eV without RPBE)", "signs": "agree"}, "desorption": {"about": "Whole, by detailed balance with an ideal gas, assuming that every collision sticks with no barrier, on 15 sites a nm². It may react sooner. The adsorbate's atoms vibrate harmonically on a rigid slab, with imaginary modes and those under 50 cm⁻¹ raised to that, which understates the entropy of what is loosely bound.", "°C": [200, 300, 400], "rev-vdW-DF2_zero_point_change_on_adsorbing_eV": -0.12, "free_energy_of_adsorption_at_10_Pa_eV": {"rev-vdW-DF2": [-0.85, -0.54, -0.23], "r²SCAN+rVV10": [-1.22, -0.91, -0.61], "optB88-vdW": [-0.86, -0.55, -0.25]}, "log10_rate_constant_per_s": {"rev-vdW-DF2": [-5.2, -1.0, 2.0], "r²SCAN+rVV10": [-9.2, -4.3, -0.8], "optB88-vdW": [-5.4, -1.1, 1.8], "range": [4.0, 3.3, 2.8]}, "unbound_at_this_structure_or_too_weakly_bound_for_a_rate_in": ["RPBE"]}, "in_rev-vdW-DF2": {"bonded": "Al to 1 Al and 1 Ir; Cl to 1 Al and 1 Ir", "bonds_to_the_slab_Å": {"Al1–Ir(s)": [2.5], "Al1–Al(s)": [3.17], "Cl28–Al(s)": [2.56], "Cl28–Ir(s)": [2.57]}, "own_bonds_Å": {"Al1–C2": 2.0, "C2–C5": 1.52, "C5–H6": 1.18, "C5–C7": 1.53, "C5–C11": 1.52, "Al1–C15": 2.01, "C15–C18": 1.52, "C18–H19": 1.17, "C18–C20": 1.52, "C18–C24": 1.53, "Al1–Cl28": 2.68}, "bader_charge_e": 0.1, "bader_charges_e": {"Al1": 2.12, "C2": -0.63, "C5": 0.05, "C7": 0.02, "C11": 0.02, "C15": -0.64, "C18": 0.06, "C20": 0.02, "C24": 0.02, "Cl28": -0.68}, "work_function_eV": {"clean": 5.18, "with_it": 4.76}, "d_band_centre_of_the_bonded_atoms_when_clean_eV": -1.7, "largest_move_of_a_slab_atom_Å": 0.12, "wavenumbers_cm-1": "41 46 55 65 73 97 112 117 130 133 134 151 181 200 204 241 245 259 274 287 337 349 378 383 437 445 566 601 617 649 803 809 870 874 929 938 940 951 968 993 1026 1034 1085 1095 1123 1132 1132 1143 1207 1210 1237 1242 1339 1342 1357 1359 1381 1384 1417 1424 1425 1429 1436 1441 1443 1447 2044 2154 2881 2886 2904 2910 2915 2919 2929 2934 2966 2977 2980 2982 2984 2986 2990 3001", "poses_and_their_eV_above_it_on_the_structures_mesh": [["Al to 1 Al and 1 Ir; Cl to 1 Al and 1 Ir", 0.0], ["Al to 2 Al and 2 Ir; C to 1 Ir; Cl to 1 Al", 0.09], ["Al to 1 Al and 1 Ir; Cl to 1 Ir", 0.16], ["Al to 1 Ir; Cl to 1 Ir", 0.25]], "structure_Å": "Al1 0.00 0.00 2.27; C2 1.57 0.39 3.44; H3 1.93 -0.63 3.69; H4 1.15 0.80 4.38; C5 2.74 1.25 2.99; H6 2.76 1.24 1.81; C7 4.11 0.71 3.40; H8 4.25 -0.32 3.06; H9 4.92 1.34 3.00; H10 4.19 0.72 4.50; C11 2.58 2.72 3.37; H12 1.62 3.13 3.03; H13 2.62 2.82 4.47; H14 3.39 3.33 2.95; C15 -1.59 -0.72 3.26; H16 -1.35 -0.64 4.34; H17 -2.44 -0.03 3.08; C18 -2.02 -2.15 2.96; H19 -2.09 -2.24 1.79; C20 -0.99 -3.18 3.40; H21 -0.88 -3.14 4.50; H22 0.01 -2.98 2.97; H23 -1.28 -4.20 3.12; C24 -3.42 -2.50 3.45; H25 -3.74 -3.49 3.11; H26 -4.16 -1.76 3.10; H27 -3.44 -2.49 4.56; Cl28 -1.02 2.47 2.06; Al(s) 0.39 2.13 -0.05; Ir(s) 0.34 -0.47 -0.16; Ir(s) -2.10 3.08 -0.18"}, "run_times": ["a search for a fragment's poses with the learned potential PET-MAD (140 atoms): 1,085 s on 16 vCPUs (AMD EPYC).", "relaxations with a learned potential, and not DFT (140 atoms): 50 s on one shared H100.", "rev-vdW-DF2 relaxation of a slab, 5 runs (112 to 140 atoms): 81 to 468 s each on 16 vCPUs (AMD EPYC, Intel Xeon).", "rev-vdW-DF2 single point on a slab, with a search for lower electronic states, 4 runs (112 to 140 atoms): 57 to 543 s each on 16 vCPUs (AMD EPYC, Intel Xeon).", "r²SCAN+rVV10 single point on a slab, with a search for lower electronic states, 2 runs (112 to 140 atoms): 162 to 245 s each on 16 vCPUs (AMD EPYC).", "optB88-vdW single point on a slab, with a search for lower electronic states, 2 runs (112 to 140 atoms): 75 to 102 s each on 16 vCPUs (AMD EPYC).", "RPBE single point on a slab, with a search for lower electronic states, 2 runs (112 to 140 atoms): 50 to 81 s each on 16 vCPUs (AMD EPYC).", "rev-vdW-DF2 force constants of an adsorbate by finite differences in the DFT code, 5 runs (140 atoms): 1,179 to 2,142 s each on 16 vCPUs (AMD EPYC, Intel Xeon)."]}